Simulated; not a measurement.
{"material": "amorphous SiO₂/largely crystalline HfO₂ with an oxide layer of 50% Ca and 50% Y", "family": "dipole layers between amorphous silica and largely crystalline hafnia", "design": {"dopant": "Ca", "codopant": "Y", "share": 50}, "added_cations_1e14_per_cm2": {"Ca": 3.63, "Y": 3.63}, "method": "Learned potentials made this structure. NEP89 quenched the two films, and PET-MAD relaxed them, and then, with every mass set to 25 u, melted the middle of the stack at 5000 K, held it at 3200 K for 4.5 ps, cooled it to 1400 K in 9 ps and then to 100 K, and relaxed it. r²SCAN at 500 eV (PAW, Γ point, dipole correction) then relaxed it for up to 12 steps, towards 0.12 eV/Å. Atoms tagged 0 stayed where the potentials put them, and those tagged 2 moved as one body. The undoped stacks' and crystalline oxides' values were calculated beforehand in the DFT code, with the same PAW files. A threshold shift is the vacuum step of a blank, which is the same stack with a layer of HfO₂, less this stack's.", "check_against_measurements": "This method missed its check: for six elements, differences between mean shifts were 0.32 V off, where 0.25 was allowed and predicting no change gives 0.44. That supports a large change's direction, and not its size. The other quantities are unchecked. No measured shift was compared for Ca. Measured with Y alone, in other stacks: −0.14 V for 0.1 nm of its oxide, and −0.22 V for 0.7 nm (Zheng et al., IEEE Transactions on Electron Devices, 2022).", "limits": "There is no silicon channel, gate metal or fixed charge, and the layer was put at the interface by hand. The potentials have no explicit long-range electrostatics. PET-MAD's energies favour large dipoles more than r²SCAN's do, so it probably exaggerates differences between layers. The slab's free faces can set its gap. The melt's height is fixed by an assumed volume for each oxide, which the added thickness mostly repeats.", "note": "This is one small glass. Its step scatters from glass to glass by 0.6 to 1.2 V, depending on the layer, so only the mean of many is a prediction. A state's shares are as the DFT code divides it among the atoms, and another division would give other shares.", "zero_of_the_shifts": "The blank only adds HfO₂ to HfO₂, which should shift nothing, yet its vacuum step lies 0.26 ± 0.05 V from that of the stack with no layer, for an unknown cause. So the zero of these shifts is unsure by about that much, and those from the blank were mostly more negative than the measured ones.", "threshold_shift_of_all_cells_V": {"mean": -0.735, "standard_error": 0.08, "cells": 128, "mean_from_the_stack_with_no_layer": -0.47}, "r2SCAN": {"vacuum_step_hafnia_less_silica_eV": 0.504, "slab_gap_eV": 3.208, "highest_filled_state_shares": {"O": 0.95, "Si": 0.0, "Hf": 0.02, "Ca": 0.01, "Y": 0.02}, "lowest_empty_state_shares": {"O": 0.7, "Si": 0.23, "Hf": 0.0, "Ca": 0.04, "Y": 0.02}, "threshold_shift_V": -2.028, "largest_force_left_eV_per_angstrom": 0.086, "dopants": {"Ca": {"effective_coordination_number": 4.6, "oxygen_bond_angstrom": 2.308, "share_of_its_oxygens_on_Si": 0.53, "share_of_its_oxygens_on_Hf": 0.6}, "Y": {"effective_coordination_number": 5.55, "oxygen_bond_angstrom": 2.273, "share_of_its_oxygens_on_Si": 0.59, "share_of_its_oxygens_on_Hf": 0.53}}, "Si_O_Si_bridges": 41, "oxygens_on_one_Si": 15, "O_O_bonds": 0}, "structure_from_the_learned_potentials": {"cell_angstrom": [10.5, 10.5, 29.0], "elements": "O Si Si O O O Si O O O O Si O Si Si O Si Si O O O Si Si O O O O O O O O O Si O O O Si Si O O O Si O O O O Si O Si O Si O O O O Si O O Si Si O O Si Si O O Si O Si O O O Hf O O Hf O O Hf O O O Hf Hf Hf O O Hf O O Hf O O Hf O O O Hf O O O O O O Hf Hf O O O O O O O O O O O Hf Hf O O O O O O Hf Hf O O Hf O O Hf Hf Hf O O O O Hf O Hf Hf Hf Ca O O O O Y O Ca O O Y Y O Ca O Ca Y O", "tags": "110111100111101011111011101101111001010000000011000001100111110010010000122122112221122122111222111111122111211212221221112122122211222221111221111111111111111111", "positions_angstrom": [[1.247, 2.343, 9.674], [1.641, 7.951, 9.486], [0.545, 3.571, 8.923], [0.026, 2.245, 12.0], [0.062, 4.65, 10.112], [7.808, 2.594, 12.088], [2.306, 3.029, 15.196], [4.433, 6.752, 5.336], [5.133, 9.379, 5.832], [9.115, 10.397, 15.28], [4.855, 5.494, 9.589], [9.955, 6.088, 10.64], [5.961, 1.763, 10.226], [8.955, 9.348, 6.972], [3.278, 9.976, 11.339], [5.259, 4.156, 5.392], [8.46, 6.679, 13.401], [8.576, 9.702, 13.893], [3.636, 9.546, 12.846], [0.886, 3.739, 15.687], [9.34, 2.548, 14.227], [8.358, 6.497, 8.226], [4.196, 9.101, 17.356], [1.728, 1.51, 15.02], [2.261, 0.77, 11.425], [4.256, 7.725, 7.773], [8.648, 6.477, 9.798], [3.498, 3.13, 16.291], [6.817, 6.023, 8.15], [3.225, 0.016, 17.276], [9.541, 5.945, 12.232], [9.072, 8.201, 13.522], [5.858, 0.255, 9.59], [9.848, 2.943, 7.948], [9.446, 10.3, 8.186], [2.43, 8.926, 10.463], [4.066, 5.213, 5.77], [0.841, 1.335, 10.894], [5.896, 3.523, 7.802], [5.955, 1.586, 5.877], [10.474, 4.151, 5.659], [6.244, 3.152, 6.256], [1.408, 8.662, 8.009], [2.59, 8.597, 5.769], [10.284, 9.016, 6.047], [8.441, 7.936, 7.546], [9.104, 1.874, 12.819], [8.51, 1.88, 9.73], [6.064, 0.06, 6.49], [7.864, 3.404, 6.07], [1.165, 8.214, 6.476], [2.559, 4.74, 5.322], [1.379, 4.453, 7.825], [7.384, 10.103, 9.812], [3.449, 7.676, 17.2], [1.242, 4.994, 6.274], [0.971, 6.608, 6.305], [2.504, 6.587, 9.326], [7.316, 2.596, 10.542], [8.883, 0.307, 9.591], [4.686, 10.097, 10.492], [7.03, 4.116, 10.078], [9.262, 3.897, 6.734], [3.867, 6.323, 8.563], [5.837, 8.982, 17.827], [5.434, 0.229, 7.99], [4.122, 8.143, 6.175], [10.282, 0.172, 10.453], [6.134, 4.733, 8.863], [9.126, 5.378, 7.376], [7.634, 10.082, 6.333], [3.843, 5.244, 7.369], [4.033, 2.36, 18.138], [5.636, 7.666, 21.861], [5.635, 10.389, 21.668], [2.013, 0.162, 19.214], [9.136, 7.665, 21.86], [7.388, 5.179, 23.622], [10.226, 8.871, 16.706], [8.299, 3.355, 16.81], [9.138, 10.389, 21.668], [0.385, 2.738, 23.672], [9.136, 3.886, 23.249], [9.142, 5.137, 19.61], [7.29, 2.447, 18.38], [3.885, 5.18, 23.623], [9.134, 2.415, 21.86], [7.437, 5.086, 16.259], [3.885, 7.988, 23.675], [7.385, 2.738, 23.678], [9.113, 10.372, 19.52], [0.277, 0.957, 20.075], [0.912, 8.941, 15.115], [9.137, 9.135, 23.251], [0.386, 7.988, 23.674], [0.387, 10.43, 23.625], [1.292, 8.896, 19.547], [1.858, 4.156, 19.617], [4.729, 9.351, 15.678], [3.954, 1.083, 19.95], [7.476, 3.928, 19.7], [7.287, 9.173, 19.839], [0.47, 0.063, 17.538], [0.385, 5.18, 23.623], [2.136, 3.885, 23.249], [7.505, 7.708, 18.386], [6.141, 6.131, 17.654], [5.741, 1.075, 17.924], [7.386, 10.428, 23.625], [2.071, 2.329, 18.613], [2.672, 3.794, 13.813], [9.138, 5.139, 21.665], [3.937, 3.778, 19.658], [2.137, 10.388, 21.668], [5.636, 5.14, 21.666], [5.636, 2.415, 21.862], [7.381, 1.174, 20.038], [5.636, 3.886, 23.25], [7.385, 6.551, 22.149], [5.672, 3.643, 17.931], [5.935, 4.644, 15.186], [0.53, 6.108, 20.012], [2.136, 2.414, 21.86], [8.079, 8.34, 16.485], [3.886, 2.739, 23.675], [3.886, 1.299, 22.151], [5.56, 5.117, 19.497], [7.386, 7.987, 23.676], [2.135, 5.139, 21.666], [2.136, 9.135, 23.25], [2.3, 5.287, 18.1], [3.986, 6.43, 19.974], [0.385, 6.55, 22.148], [5.637, 9.136, 23.251], [0.384, 1.3, 22.15], [2.135, 7.666, 21.858], [3.886, 10.429, 23.626], [8.453, 0.836, 17.726], [3.854, 9.152, 19.158], [2.271, 7.333, 18.899], [9.337, 8.619, 18.666], [7.385, 1.3, 22.151], [3.885, 6.551, 22.148], [5.586, 10.226, 19.597], [0.322, 4.219, 13.514], [8.752, 5.994, 17.816], [0.865, 7.411, 17.362], [4.108, 6.608, 14.257], [8.772, 5.762, 14.737], [10.111, 1.79, 16.276], [8.94, 0.272, 12.718], [0.297, 5.375, 17.001], [6.901, 6.731, 13.026], [6.964, 9.71, 14.074], [2.591, 10.052, 15.001], [5.276, 8.222, 13.745], [10.411, 3.822, 18.886], [4.814, 4.826, 13.339], [7.326, 6.42, 20.038], [4.112, 5.642, 16.346], [6.924, 10.181, 16.254], [0.39, 7.378, 10.346]]}, "structure_after_r2SCAN": {"cell_angstrom": [10.5, 10.5, 29.0], "elements": "O Si Si O O O Si O O O O Si O Si Si O Si Si O O O Si Si O O O O O O O O O Si O O O Si Si O O O Si O O O O Si O Si O Si O O O O Si O O Si Si O O Si Si O O Si O Si O O O Hf O O Hf O O Hf O O O Hf Hf Hf O O Hf O O Hf O O Hf O O O Hf O O O O O O Hf Hf O O O O O O O O O O O Hf Hf O O O O O O Hf Hf O O Hf O O Hf Hf Hf O O O O Hf O Hf Hf Hf Ca O O O O Y O Ca O O Y Y O Ca O Ca Y O", "tags": "110111100111101011111011101101111001010000000011000001100111110010010000122122112221122122111222111111122111211212221221112122122211222221111221111111111111111111", "positions_angstrom": [[1.292, 2.342, 9.617], [1.654, 7.956, 9.481], [0.545, 3.571, 8.923], [0.083, 2.254, 11.914], [0.076, 4.651, 10.084], [7.87, 2.647, 12.067], [2.457, 2.935, 15.015], [4.433, 6.752, 5.336], [5.133, 9.379, 5.832], [9.242, 10.358, 15.116], [4.858, 5.496, 9.582], [9.976, 6.086, 10.611], [6.003, 1.748, 10.234], [8.955, 9.348, 6.972], [3.321, 9.959, 11.315], [5.259, 4.156, 5.392], [8.568, 6.664, 13.346], [8.666, 9.688, 13.742], [3.696, 9.518, 12.803], [1.067, 3.669, 15.551], [9.46, 2.542, 14.16], [8.358, 6.497, 8.226], [4.35, 9.022, 17.234], [1.859, 1.425, 14.85], [2.33, 0.769, 11.358], [4.256, 7.725, 7.773], [8.651, 6.463, 9.791], [3.674, 3.034, 16.084], [6.817, 6.023, 8.15], [3.418, -0.036, 17.146], [9.618, 5.909, 12.188], [9.173, 8.195, 13.354], [5.891, 0.248, 9.589], [9.848, 2.943, 7.948], [9.446, 10.3, 8.186], [2.465, 8.908, 10.447], [4.066, 5.213, 5.77], [0.907, 1.328, 10.841], [5.896, 3.523, 7.802], [5.955, 1.586, 5.877], [10.474, 4.151, 5.659], [6.244, 3.152, 6.256], [1.408, 8.662, 8.009], [2.59, 8.597, 5.769], [10.284, 9.016, 6.047], [8.441, 7.936, 7.546], [9.176, 1.892, 12.759], [8.539, 1.867, 9.728], [6.064, 0.06, 6.49], [7.864, 3.404, 6.07], [1.165, 8.214, 6.476], [2.559, 4.74, 5.322], [1.379, 4.453, 7.825], [7.412, 10.09, 9.804], [3.572, 7.617, 17.041], [1.242, 4.994, 6.274], [0.971, 6.608, 6.305], [2.503, 6.579, 9.316], [7.35, 2.596, 10.54], [8.917, 0.295, 9.608], [4.721, 10.068, 10.456], [7.039, 4.107, 10.057], [9.262, 3.897, 6.734], [3.867, 6.323, 8.563], [5.986, 8.912, 17.688], [5.434, 0.229, 7.99], [4.122, 8.143, 6.175], [10.355, 0.157, 10.399], [6.134, 4.733, 8.863], [9.126, 5.378, 7.376], [7.634, 10.082, 6.333], [3.843, 5.244, 7.369], [4.203, 2.285, 17.947], [5.8, 7.589, 21.688], [5.799, 10.312, 21.494], [2.178, 0.099, 19.068], [9.3, 7.589, 21.686], [7.552, 5.103, 23.449], [10.361, 8.791, 16.527], [8.471, 3.268, 16.673], [9.302, 10.312, 21.495], [0.549, 2.662, 23.499], [9.3, 3.81, 23.076], [9.302, 5.048, 19.447], [7.461, 2.368, 18.228], [4.049, 5.103, 23.449], [9.298, 2.338, 21.686], [7.553, 4.982, 16.161], [4.049, 7.911, 23.501], [7.55, 2.661, 23.505], [9.269, 10.279, 19.371], [0.429, 0.89, 19.887], [1.021, 8.81, 14.915], [9.301, 9.059, 23.078], [0.55, 7.911, 23.501], [0.551, 10.354, 23.452], [1.416, 8.844, 19.364], [2.031, 4.076, 19.444], [4.876, 9.26, 15.549], [4.129, 1.016, 19.772], [7.636, 3.846, 19.542], [7.451, 9.092, 19.682], [0.674, -0.03, 17.305], [0.549, 5.104, 23.449], [2.301, 3.809, 23.076], [7.655, 7.64, 18.227], [6.276, 6.082, 17.492], [5.922, 1.011, 17.752], [7.55, 10.352, 23.452], [2.239, 2.254, 18.424], [2.791, 3.711, 13.631], [9.302, 5.063, 21.492], [4.108, 3.699, 19.458], [2.301, 10.312, 21.494], [5.801, 5.063, 21.493], [5.801, 2.338, 21.689], [7.541, 1.088, 19.872], [5.801, 3.81, 23.076], [7.55, 6.474, 21.976], [5.863, 3.586, 17.733], [6.088, 4.591, 15.027], [0.694, 6.03, 19.826], [2.301, 2.338, 21.687], [8.204, 8.273, 16.309], [4.05, 2.662, 23.502], [4.05, 1.223, 21.977], [5.716, 5.041, 19.335], [7.551, 7.911, 23.503], [2.299, 5.063, 21.493], [2.3, 9.059, 23.077], [2.448, 5.211, 17.927], [4.138, 6.344, 19.793], [0.549, 6.473, 21.975], [5.801, 9.06, 23.078], [0.549, 1.223, 21.976], [2.3, 7.59, 21.685], [4.05, 10.353, 23.453], [8.632, 0.748, 17.583], [4.001, 9.073, 19.011], [2.39, 7.265, 18.748], [9.481, 8.542, 18.478], [7.549, 1.224, 21.978], [4.05, 6.474, 21.975], [5.753, 10.16, 19.441], [0.422, 4.224, 13.457], [8.892, 5.914, 17.657], [0.996, 7.335, 17.197], [4.231, 6.529, 14.117], [8.911, 5.746, 14.664], [10.282, 1.739, 16.185], [8.97, 0.3, 12.576], [0.437, 5.305, 16.85], [7.021, 6.705, 12.95], [7.058, 9.684, 13.932], [2.689, 9.951, 14.942], [5.376, 8.159, 13.637], [10.567, 3.737, 18.706], [4.905, 4.722, 13.225], [7.49, 6.344, 19.865], [4.244, 5.582, 16.208], [7.06, 10.128, 16.119], [0.382, 7.386, 10.29]]}, "run_times": ["melt and quench of 2 cells with the learned potential PET-MAD, 64 runs (162 atoms): 2,284 to 5,014 s each on 4 vCPUs (AMD EPYC, Intel Xeon).", "r²SCAN relaxation, 128 runs (162 atoms): 101 to 951 s each on 16 vCPUs (AMD EPYC, Intel Xeon).", "HSE06 single point, 4 runs (162 atoms): 421 to 576 s each on 16 vCPUs (AMD EPYC)."]}